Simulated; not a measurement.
{"material": "amorphous Hf₂P₂O₉ on GaSb", "family": "amorphous insulators on silicon, germanium and other cubic channels", "design": {"channel": "GaSb", "host": "Hf", "guest": "P", "share": 0.5, "nitrogen": 0}, "what": "one periodic stack of amorphous Hf₂P₂O₉ and GaSb(001), with two interfaces", "formula": "Ga48Hf24O120P24Sb40", "method": "A stack is periodic, with two abrupt interfaces on GaSb(001), and has no native oxide, interlayer, hydrogen or fixed charge. Both of the channel's faces end in Ga. The insulator has just enough extra anions to take the electrons of the faces' cut bonds. The insulator was melted and quenched between the faces by the learned potential PET-MAD, with every mass set to 25 u, under restraints that keep the channel whole, its back bonds free of anions, the anions apart and the film unpolarised. Then r²SCAN relaxed it for up to about eight steps at one k-point, with the channel's inner planes held, and lined up the two sides by the potentials at their atoms. The insulator's edges are medians over 6 cells of the glass alone, which PET-MAD quenched and r²SCAN relaxed. They are from PBE0 with 1/ε∞ of exact exchange, in one snapshot of PET-MAD's zero-point and 300 K vibrations. The channel's edges are HSE06's at r²SCAN's lattice, with the valence edge raised as spin–orbit coupling raises r²SCAN's. The code is our DFT code, but for the channel's lattice and spin–orbit shift and the glass's ε∞, which are VASP's.", "check_against_measurements": {"summary": "This method failed its check, against internal photoemission from one group on 12 channels and photoemission from seven groups on silicon. Between channels, a change in the insulator's conduction edge over the channel's valence edge was 0.68 eV off (root mean square), where 0.5 was allowed and predicting no change gives 0.70. A change of insulator was 0.69 eV off for electrons, against 0.64, and 0.87 for holes, against 0.92. Without silica, both were about twice as far off as predicting no change. Against internal photoemission, the conduction edges of insulators other than silica lay 0.5 eV too low on silicon, on average, and 0.5 eV too high on germanium. Barriers for holes were 0.7 eV too high on average, and Al₂O₃'s and HfO₂'s on silicon 0.9 to 2.3 eV too high. Nine of the alloy channels weren't compared, SiGe among them. The channel's gap, which the barrier for electrons subtracts, is unchecked, as are the density, the permittivity and the bonds.", "properties": {}}, "caveats": ["The potential feels no long-range field, and it sets where the ions near the interface end up, and so the interface's dipole. Melting eight pairs again in r²SCAN moved their mean barriers by up to 0.7 eV, and the standard errors leave that out.", "A stack has a gap if r²SCAN gives it over 0.3 eV at its one k-point. The others are averaged in, and the mean is unsound if they are the majority.", "By our own rule, a cell is partly crystallised if its cations' strongest Bragg peak is over half a perfect crystal's. Glassy ones have 0.15 to 0.4 of it, and some lie between.", "The hybrid's gaps of these glasses can miss those of real films by about 2 eV either way. Silica's is 9.9 eV against a measured 8.9 (Afanas'ev and Stesmans, 2000)."], "this_stack": {"electron_barrier_ev": 3.364, "hole_barrier_ev": 4.439, "r2scan_gap_at_one_k_point_ev": 1.258}, "mean_of_all_stacks": {"electron_barrier_ev": 3.108, "hole_barrier_ev": 4.695, "percent_with_a_gap": 80.0}, "partly_crystallised": false, "strongest_bragg_peak_of_the_cations": 0.15, "mean_atom_of_the_channel_faces": {"bonds_to_insulator_anions": 2.062, "bonds_to_insulator_cations": 0.0, "bonds_along_the_face": 0.0, "share_with_under_four_bonds": 0.062}, "largest_force_left_ev_angstrom": 0.578, "quench_ps": 13.8, "structure_from_learned_potential": {"lattice_angstrom": [[12.272, 0.0, 0.0], [0.0, 12.272, 0.0], [0.0, 0.0, 34.071]], "sites_fractional": [["Ga", 0.0093, 0.0077, 0.4516], ["Ga", 0.2148, 0.2283, 0.4415], ["Ga", 0.9819, 0.4932, 0.4473], ["Ga", 0.2091, 0.7017, 0.444], ["Ga", 0.5071, 0.0287, 0.4531], ["Ga", 0.7763, 0.28, 0.4423], ["Ga", 0.4897, 0.4863, 0.4558], ["Ga", 0.7898, 0.8006, 0.4494], ["Sb", 0.116, 0.3796, 0.4022], ["Sb", 0.3734, 0.1275, 0.4045], ["Sb", 0.1226, 0.8713, 0.407], ["Sb", 0.3785, 0.6184, 0.4078], ["Sb", 0.6173, 0.3772, 0.4052], ["Sb", 0.8798, 0.1243, 0.4043], ["Sb", 0.6216, 0.8829, 0.4103], ["Sb", 0.8695, 0.6355, 0.4055], ["Ga", 0.9985, 0.2487, 0.3588], ["Ga", 0.2491, 0.997, 0.3613], ["Ga", 0.9993, 0.749, 0.3602], ["Ga", 0.2519, 0.4999, 0.3604], ["Ga", 0.5001, 0.2503, 0.3598], ["Ga", 0.748, 0.0005, 0.3616], ["Ga", 0.5009, 0.752, 0.3627], ["Ga", 0.7469, 0.5036, 0.3614], ["Sb", 0.125, 0.125, 0.3152], ["Sb", 0.375, 0.375, 0.3152], ["Sb", 0.125, 0.625, 0.3152], ["Sb", 0.375, 0.875, 0.3152], ["Sb", 0.625, 0.125, 0.3152], ["Sb", 0.875, 0.375, 0.3152], ["Sb", 0.625, 0.625, 0.3152], ["Sb", 0.875, 0.875, 0.3152], ["Ga", 0.0, 0.0, 0.2701], ["Ga", 0.25, 0.25, 0.2701], ["Ga", 0.0, 0.5, 0.2701], ["Ga", 0.25, 0.75, 0.2701], ["Ga", 0.5, 0.0, 0.2701], ["Ga", 0.75, 0.25, 0.2701], ["Ga", 0.5, 0.5, 0.2701], ["Ga", 0.75, 0.75, 0.2701], ["Sb", 0.125, 0.375, 0.2251], ["Sb", 0.375, 0.125, 0.2251], ["Sb", 0.125, 0.875, 0.2251], ["Sb", 0.375, 0.625, 0.2251], ["Sb", 0.625, 0.375, 0.2251], ["Sb", 0.875, 0.125, 0.2251], ["Sb", 0.625, 0.875, 0.2251], ["Sb", 0.875, 0.625, 0.2251], ["Ga", 0.0, 0.25, 0.1801], ["Ga", 0.25, 0.0, 0.1801], ["Ga", 0.0, 0.75, 0.1801], ["Ga", 0.25, 0.5, 0.1801], ["Ga", 0.5, 0.25, 0.1801], ["Ga", 0.75, 0.0, 0.1801], ["Ga", 0.5, 0.75, 0.1801], ["Ga", 0.75, 0.5, 0.1801], ["Sb", 0.125, 0.125, 0.1351], ["Sb", 0.375, 0.375, 0.1351], ["Sb", 0.125, 0.625, 0.1351], ["Sb", 0.375, 0.875, 0.1351], ["Sb", 0.625, 0.125, 0.1351], ["Sb", 0.875, 0.375, 0.1351], ["Sb", 0.625, 0.625, 0.1351], ["Sb", 0.875, 0.875, 0.1351], ["Ga", 0.0042, 0.002, 0.0839], ["Ga", 0.2441, 0.2493, 0.0863], ["Ga", 0.0065, 0.4988, 0.0882], ["Ga", 0.2482, 0.7476, 0.0898], ["Ga", 0.5039, 0.0003, 0.0921], ["Ga", 0.7576, 0.2403, 0.088], ["Ga", 0.5046, 0.4961, 0.0926], ["Ga", 0.7494, 0.755, 0.0894], ["Sb", 0.1297, 0.3837, 0.0384], ["Sb", 0.3818, 0.1149, 0.0449], ["Sb", 0.1415, 0.8664, 0.0378], ["Sb", 0.3826, 0.6208, 0.0498], ["Sb", 0.6199, 0.3657, 0.0479], ["Sb", 0.8767, 0.1266, 0.0353], ["Sb", 0.6393, 0.8962, 0.0474], ["Sb", 0.8896, 0.6376, 0.044], ["Ga", 0.9607, 0.3042, 0.9924], ["Ga", 0.3215, 0.949, 0.9986], ["Ga", 0.0328, 0.7243, 0.9893], ["Ga", 0.3148, 0.4693, 0.0003], ["Ga", 0.4842, 0.2565, 0.9997], ["Ga", 0.7837, 0.9633, 0.9849], ["Ga", 0.5057, 0.7614, 0.013], ["Ga", 0.7675, 0.4845, 0.0154], ["O", 0.9364, 0.3672, 0.657], ["O", 0.0054, 0.159, 0.8542], ["P", 0.2033, 0.5739, 0.9332], ["Hf", 0.8571, 0.9841, 0.5264], ["O", 0.0006, 0.4724, 0.5042], ["O", 0.3022, 0.8688, 0.5307], ["O", 0.63, 0.4354, 0.9343], ["O", 0.0977, 0.4461, 0.6308], ["O", 0.8472, 0.4054, 0.9799], ["O", 0.5269, 0.9194, 0.8679], ["P", 0.9758, 0.1028, 0.5976], ["O", 0.3628, 0.3315, 0.5493], ["Hf", 0.6112, 0.3055, 0.9012], ["O", 0.3937, 0.1184, 0.7455], ["P", 0.3397, 0.7462, 0.5249], ["O", 0.1169, 0.6307, 0.5739], ["Hf", 0.0951, 0.3685, 0.6878], ["Hf", 0.1011, 0.5907, 0.5201], ["O", 0.7916, 0.8896, 0.6717], ["O", 0.7544, 0.2365, 0.4972], ["O", 0.7046, 0.0539, 0.5234], ["O", 0.9528, 0.3733, 0.5811], ["O", 0.4521, 0.6193, 0.7994], ["O", 0.4341, 0.3291, 0.7143], ["O", 0.2547, 0.8731, 0.6819], ["O", 0.381, 0.3967, 0.4791], ["O", 0.6237, 0.3799, 0.8462], ["O", 0.3875, 0.3542, 0.9832], ["P", 0.5281, 0.9437, 0.8243], ["O", 0.4365, 0.2753, 0.8145], ["O", 0.3348, 0.4722, 0.7522], ["Hf", 0.7874, 0.4621, 0.9217], ["O", 0.5864, 0.2217, 0.5414], ["O", 0.0751, 0.1558, 0.5777], ["O", 0.5215, 0.8356, 0.8015], ["O", 0.6136, 0.7759, 0.9267], ["P", 0.5943, 0.088, 0.9347], ["Hf", 0.0835, 0.6305, 0.6298], ["O", 0.5604, 0.2001, 0.9559], ["O", 0.644, 0.9643, 0.7166], ["O", 0.357, 0.4548, 0.8446], ["O", 0.2273, 0.8567, 0.7558], ["O", 0.9476, 0.1537, 0.6366], ["O", 0.7914, 0.3655, 0.8068], ["P", 0.7655, 0.9618, 0.7071], ["O", 0.0726, 0.4718, 0.7275], ["O", 0.2166, 0.0301, 0.6313], ["P", 0.715, 0.4508, 0.8306], ["O", 0.5954, 0.3693, 0.6751], ["O", 0.9781, 0.9249, 0.8897], ["O", 0.2724, 0.0311, 0.9551], ["O", 0.9328, 0.549, 0.6207], ["O", 0.0993, 0.6101, 0.4587], ["O", 0.4508, 0.0362, 0.6601], ["O", 0.4404, 0.3119, 0.8874], ["O", 0.5792, 0.5314, 0.4937], ["P", 0.3606, 0.9858, 0.533], ["O", 0.2675, 0.269, 0.8472], ["O", 0.8415, 0.8393, 0.5502], ["O", 0.0803, 0.7213, 0.7751], ["Hf", 0.8967, 0.3563, 0.5209], ["O", 0.8981, 0.5007, 0.7705], ["P", 0.308, 0.8366, 0.7201], ["Hf", 0.9254, 0.7883, 0.6822], ["O", 0.4135, 0.8965, 0.7264], ["O", 0.8787, 0.1032, 0.5687], ["O", 0.2573, 0.712, 0.8094], ["Hf", 0.7816, 0.9185, 0.7996], ["O", 0.2294, 0.2745, 0.4976], ["O", 0.422, 0.3644, 0.6378], ["O", 0.2281, 0.47, 0.5221], ["O", 0.8543, 0.3159, 0.7387], ["Hf", 0.8902, 0.2156, 0.6891], ["O", 0.744, 0.7705, 0.8102], ["Hf", 0.0997, 0.2585, 0.8302], ["Hf", 0.0561, 0.0103, 0.8436], ["O", 0.764, 0.813, 0.974], ["O", 0.117, 0.9134, 0.9427], ["O", 0.3108, 0.5579, 0.9547], ["O", 0.0057, 0.7751, 0.6291], ["O", 0.9591, 0.4853, 0.9154], ["O", 0.0432, 0.229, 0.7051], ["P", 0.6562, 0.1639, 0.5104], ["O", 0.2384, 0.7006, 0.5027], ["O", 0.7684, 0.6511, 0.5611], ["P", 0.3067, 0.7313, 0.6108], ["O", 0.9197, 0.9715, 0.8161], ["O", 0.5949, 0.1736, 0.6956], ["O", 0.6141, 0.6738, 0.9892], ["Hf", 0.1068, 0.9145, 0.6419], ["O", 0.8719, 0.6917, 0.7239], ["O", 0.9914, 0.3284, 0.793], ["O", 0.7625, 0.7242, 0.4956], ["P", 0.317, 0.3615, 0.7335], ["O", 0.2207, 0.6093, 0.8909], ["O", 0.4326, 0.0208, 0.815], ["O", 0.4137, 0.8372, 0.9772], ["P", 0.989, 0.9007, 0.9329], ["P", 0.471, 0.3991, 0.6766], ["O", 0.8622, 0.9225, 0.4697], ["Hf", 0.347, 0.6203, 0.8482], ["Hf", 0.998, 0.6105, 0.742], ["Hf", 0.1146, 0.1431, 0.5194], ["O", 0.1787, 0.0345, 0.8877], ["O", 0.4113, 0.9921, 0.5738], ["O", 0.2696, 0.0659, 0.5279], ["O", 0.6711, 0.5343, 0.8013], ["Hf", 0.6095, 0.6888, 0.7953], ["O", 0.3266, 0.7129, 0.7204], ["O", 0.4078, 0.7875, 0.6267], ["O", 0.0237, 0.9086, 0.691], ["O", 0.56, 0.457, 0.5791], ["O", 0.0237, 0.3013, 0.9417], ["O", 0.0141, 0.0115, 0.5089], ["O", 0.5063, 0.002, 0.9386], ["O", 0.9911, 0.2344, 0.5078], ["Hf", 0.4326, 0.6047, 0.74], ["O", 0.0791, 0.3679, 0.8739], ["O", 0.8673, 0.3869, 0.4605], ["O", 0.7583, 0.4223, 0.5391], ["O", 0.7016, 0.0486, 0.9526], ["O", 0.1386, 0.8755, 0.8197], ["O", 0.3364, 0.6911, 0.5672], ["O", 0.7529, 0.2596, 0.6586], ["O", 0.9242, 0.9773, 0.9594], ["O", 0.5776, 0.6706, 0.7403], ["P", 0.2207, 0.9679, 0.9213], ["O", 0.2669, 0.2822, 0.7616], ["Hf", 0.3528, 0.9546, 0.6285], ["Hf", 0.4994, 0.3164, 0.5831], ["O", 0.8215, 0.9095, 0.7429], ["Hf", 0.465, 0.8429, 0.9152], ["O", 0.1725, 0.1139, 0.8084], ["O", 0.0543, 0.6634, 0.6889], ["P", 0.8873, 0.3782, 0.7757], ["O", 0.4447, 0.7313, 0.5056], ["O", 0.2979, 0.8783, 0.9077], ["O", 0.4605, 0.5174, 0.6876], ["O", 0.7599, 0.6295, 0.9414], ["O", 0.8131, 0.0766, 0.703], ["O", 0.9499, 0.682, 0.5236], ["O", 0.0026, 0.981, 0.6035], ["O", 0.2588, 0.6388, 0.6341], ["O", 0.1308, 0.1134, 0.4587], ["O", 0.4472, 0.9872, 0.5014], ["P", 0.6328, 0.2468, 0.663], ["P", 0.1736, 0.7889, 0.7918], ["O", 0.4342, 0.7093, 0.8813], ["O", 0.6392, 0.997, 0.8123], ["O", 0.2555, 0.3681, 0.6944], ["O", 0.5899, 0.1454, 0.4724], ["Hf", 0.6571, 0.5353, 0.5423], ["Hf", 0.4979, 0.0423, 0.7134], ["P", 0.3007, 0.3735, 0.5127], ["P", 0.0464, 0.3998, 0.9153], ["P", 0.9713, 0.4307, 0.6196], ["Hf", 0.3349, 0.1496, 0.7974], ["O", 0.9677, 0.7826, 0.9442], ["O", 0.5803, 0.2227, 0.6233], ["O", 0.1263, 0.6442, 0.9571], ["O", 0.7794, 0.5092, 0.8622], ["P", 0.3791, 0.3319, 0.8498], ["O", 0.1543, 0.4533, 0.9335], ["O", 0.7723, 0.314, 0.9017], ["O", 0.614, 0.1323, 0.8936], ["P", 0.6902, 0.7224, 0.9569], ["P", 0.8357, 0.7217, 0.533], ["O", 0.2225, 0.8248, 0.6061]]}, "structure_after_r2scan": {"lattice_angstrom": [[12.272, 0.0, 0.0], [0.0, 12.272, 0.0], [0.0, 0.0, 34.071]], "sites_fractional": [["Ga", 0.0131, 0.0206, 0.448], ["Ga", 0.2144, 0.2361, 0.4424], ["Ga", 0.9828, 0.4974, 0.4474], ["Ga", 0.2062, 0.7075, 0.4446], ["Ga", 0.5026, 0.0345, 0.4527], ["Ga", 0.7741, 0.2853, 0.4409], ["Ga", 0.48, 0.4903, 0.4531], ["Ga", 0.7682, 0.7862, 0.4515], ["Sb", 0.1143, 0.3827, 0.4021], ["Sb", 0.3686, 0.1315, 0.4047], ["Sb", 0.1202, 0.874, 0.4068], ["Sb", 0.3706, 0.6222, 0.4066], ["Sb", 0.6136, 0.3804, 0.4052], ["Sb", 0.8719, 0.1254, 0.4039], ["Sb", 0.6121, 0.8821, 0.411], ["Sb", 0.8651, 0.6357, 0.4063], ["Ga", 0.9976, 0.2481, 0.3588], ["Ga", 0.2486, 0.9971, 0.3608], ["Ga", 0.997, 0.7485, 0.3603], ["Ga", 0.2504, 0.4998, 0.3594], ["Ga", 0.4998, 0.2501, 0.3595], ["Ga", 0.7431, 0.9957, 0.3616], ["Ga", 0.4979, 0.7517, 0.3619], ["Ga", 0.746, 0.5032, 0.361], ["Sb", 0.125, 0.125, 0.3152], ["Sb", 0.375, 0.375, 0.3152], ["Sb", 0.125, 0.625, 0.3152], ["Sb", 0.375, 0.875, 0.3152], ["Sb", 0.625, 0.125, 0.3152], ["Sb", 0.875, 0.375, 0.3152], ["Sb", 0.625, 0.625, 0.3152], ["Sb", 0.875, 0.875, 0.3152], ["Ga", 0.0, 0.0, 0.2701], ["Ga", 0.25, 0.25, 0.2701], ["Ga", 0.0, 0.5, 0.2701], ["Ga", 0.25, 0.75, 0.2701], ["Ga", 0.5, 0.0, 0.2701], ["Ga", 0.75, 0.25, 0.2701], ["Ga", 0.5, 0.5, 0.2701], ["Ga", 0.75, 0.75, 0.2701], ["Sb", 0.125, 0.375, 0.2251], ["Sb", 0.375, 0.125, 0.2251], ["Sb", 0.125, 0.875, 0.2251], ["Sb", 0.375, 0.625, 0.2251], ["Sb", 0.625, 0.375, 0.2251], ["Sb", 0.875, 0.125, 0.2251], ["Sb", 0.625, 0.875, 0.2251], ["Sb", 0.875, 0.625, 0.2251], ["Ga", 0.0, 0.25, 0.1801], ["Ga", 0.25, 0.0, 0.1801], ["Ga", 0.0, 0.75, 0.1801], ["Ga", 0.25, 0.5, 0.1801], ["Ga", 0.5, 0.25, 0.1801], ["Ga", 0.75, 0.0, 0.1801], ["Ga", 0.5, 0.75, 0.1801], ["Ga", 0.75, 0.5, 0.1801], ["Sb", 0.125, 0.125, 0.1351], ["Sb", 0.375, 0.375, 0.1351], ["Sb", 0.125, 0.625, 0.1351], ["Sb", 0.375, 0.875, 0.1351], ["Sb", 0.625, 0.125, 0.1351], ["Sb", 0.875, 0.375, 0.1351], ["Sb", 0.625, 0.625, 0.1351], ["Sb", 0.875, 0.875, 0.1351], ["Ga", 0.0052, 0.0017, 0.0842], ["Ga", 0.2442, 0.2467, 0.0866], ["Ga", 0.0083, 0.4966, 0.0888], ["Ga", 0.2482, 0.747, 0.0901], ["Ga", 0.5038, 0.0, 0.0925], ["Ga", 0.7603, 0.237, 0.0887], ["Ga", 0.5051, 0.4956, 0.0934], ["Ga", 0.7494, 0.7549, 0.0897], ["Sb", 0.1304, 0.3809, 0.0384], ["Sb", 0.3781, 0.1091, 0.0451], ["Sb", 0.139, 0.864, 0.038], ["Sb", 0.3809, 0.6175, 0.0505], ["Sb", 0.6204, 0.3621, 0.0499], ["Sb", 0.8768, 0.1224, 0.0346], ["Sb", 0.6387, 0.8954, 0.0474], ["Sb", 0.8876, 0.6327, 0.045], ["Ga", 0.9607, 0.2997, 0.9938], ["Ga", 0.3176, 0.9446, 0.9983], ["Ga", 0.0287, 0.7173, 0.9923], ["Ga", 0.3163, 0.4622, 0.0024], ["Ga", 0.4866, 0.2512, 0.0037], ["Ga", 0.7863, 0.9589, 0.9854], ["Ga", 0.5039, 0.7585, 0.0151], ["Ga", 0.7651, 0.4808, 0.0169], ["O", 0.9207, 0.3813, 0.6596], ["O", 0.0045, 0.1586, 0.8624], ["P", 0.2028, 0.5698, 0.9377], ["Hf", 0.8413, 0.9854, 0.5219], ["O", 0.9961, 0.4789, 0.5055], ["O", 0.2973, 0.8787, 0.5326], ["O", 0.6243, 0.4296, 0.9389], ["O", 0.0869, 0.4355, 0.628], ["O", 0.842, 0.3957, 0.982], ["O", 0.5192, 0.9277, 0.8715], ["P", 0.9694, 0.0844, 0.601], ["O", 0.3568, 0.3435, 0.5481], ["Hf", 0.5961, 0.3038, 0.905], ["O", 0.4011, 0.1178, 0.7518], ["P", 0.335, 0.7561, 0.5263], ["O", 0.1145, 0.6344, 0.5757], ["Hf", 0.0825, 0.3961, 0.6945], ["Hf", 0.0952, 0.5986, 0.5207], ["O", 0.7829, 0.8948, 0.678], ["O", 0.7498, 0.2456, 0.4963], ["O", 0.6944, 0.0669, 0.5237], ["O", 0.9275, 0.3735, 0.5832], ["O", 0.4273, 0.6267, 0.8017], ["O", 0.4245, 0.3311, 0.707], ["O", 0.2511, 0.8729, 0.6877], ["O", 0.3697, 0.4013, 0.477], ["O", 0.6072, 0.3879, 0.8517], ["O", 0.3909, 0.3478, 0.9857], ["P", 0.5031, 0.9574, 0.8284], ["O", 0.4208, 0.2864, 0.8161], ["O", 0.3442, 0.4669, 0.7531], ["Hf", 0.7822, 0.4508, 0.9249], ["O", 0.581, 0.2384, 0.5393], ["O", 0.0707, 0.1219, 0.578], ["O", 0.4884, 0.8497, 0.8059], ["O", 0.6155, 0.7702, 0.9292], ["P", 0.5968, 0.0841, 0.9372], ["Hf", 0.0883, 0.6153, 0.6311], ["O", 0.5649, 0.1939, 0.9601], ["O", 0.6399, 0.9779, 0.7209], ["O", 0.3431, 0.4621, 0.8496], ["O", 0.2423, 0.8631, 0.7621], ["O", 0.9436, 0.159, 0.6354], ["O", 0.755, 0.378, 0.8032], ["P", 0.7611, 0.9738, 0.7126], ["O", 0.0875, 0.4442, 0.7488], ["O", 0.2114, 0.0343, 0.6377], ["P", 0.6976, 0.4577, 0.8349], ["O", 0.5937, 0.3753, 0.6728], ["O", 0.9792, 0.9098, 0.8904], ["O", 0.2717, 0.0218, 0.9529], ["O", 0.9308, 0.5541, 0.6193], ["O", 0.0947, 0.619, 0.4603], ["O", 0.4399, 0.0451, 0.6615], ["O", 0.4238, 0.31, 0.8894], ["O", 0.5641, 0.5462, 0.4904], ["P", 0.3548, 0.9963, 0.5321], ["O", 0.2502, 0.2774, 0.8473], ["O", 0.8303, 0.8448, 0.5495], ["O", 0.1141, 0.7031, 0.7719], ["Hf", 0.887, 0.366, 0.5203], ["O", 0.8882, 0.4978, 0.7706], ["P", 0.3139, 0.8394, 0.7242], ["Hf", 0.9151, 0.8016, 0.689], ["O", 0.4195, 0.9004, 0.7266], ["O", 0.8741, 0.0737, 0.5724], ["O", 0.2477, 0.744, 0.8239], ["Hf", 0.7576, 0.9379, 0.8051], ["O", 0.219, 0.2823, 0.4986], ["O", 0.4218, 0.3913, 0.634], ["O", 0.2214, 0.4791, 0.5212], ["O", 0.8342, 0.3178, 0.7384], ["Hf", 0.8844, 0.225, 0.6869], ["O", 0.7148, 0.793, 0.8175], ["Hf", 0.0791, 0.2607, 0.832], ["Hf", 0.0419, 0.0097, 0.846], ["O", 0.7669, 0.8057, 0.9759], ["O", 0.1206, 0.8976, 0.9422], ["O", 0.3135, 0.5474, 0.9559], ["O", 0.0262, 0.7601, 0.6473], ["O", 0.9536, 0.4866, 0.9209], ["O", 0.0332, 0.2478, 0.705], ["P", 0.6489, 0.1761, 0.509], ["O", 0.2348, 0.7099, 0.5042], ["O", 0.7663, 0.6585, 0.5673], ["P", 0.3035, 0.7419, 0.6125], ["O", 0.8911, 0.9898, 0.8257], ["O", 0.5888, 0.1804, 0.6929], ["O", 0.6139, 0.6708, 0.9923], ["Hf", 0.1107, 0.9147, 0.6521], ["O", 0.9043, 0.6979, 0.7301], ["O", 0.9499, 0.3156, 0.7992], ["O", 0.7507, 0.7074, 0.5], ["P", 0.3137, 0.3656, 0.73], ["O", 0.2153, 0.6201, 0.8972], ["O", 0.4048, 0.0338, 0.8246], ["O", 0.4115, 0.8314, 0.978], ["P", 0.9923, 0.8848, 0.9334], ["P", 0.4708, 0.4114, 0.6739], ["O", 0.8326, 0.9105, 0.4704], ["Hf", 0.3368, 0.629, 0.8533], ["Hf", 0.0142, 0.5893, 0.7475], ["Hf", 0.1034, 0.144, 0.5197], ["O", 0.1768, 0.0151, 0.8855], ["O", 0.4018, 0.0107, 0.5734], ["O", 0.263, 0.0737, 0.5246], ["O", 0.6502, 0.5547, 0.8128], ["Hf", 0.582, 0.7057, 0.8059], ["O", 0.3298, 0.7154, 0.7242], ["O", 0.4048, 0.7995, 0.6276], ["O", 0.0176, 0.9137, 0.7002], ["O", 0.5605, 0.4735, 0.5741], ["O", 0.021, 0.3002, 0.9424], ["O", 0.9984, 0.0172, 0.5043], ["O", 0.5134, 0.9945, 0.9441], ["O", 0.9819, 0.2393, 0.5159], ["Hf", 0.4345, 0.606, 0.743], ["O", 0.0644, 0.3753, 0.8745], ["O", 0.8738, 0.3844, 0.4593], ["O", 0.751, 0.4466, 0.5304], ["O", 0.7094, 0.0453, 0.9507], ["O", 0.0985, 0.8789, 0.8112], ["O", 0.3298, 0.7017, 0.5689], ["O", 0.7455, 0.2578, 0.654], ["O", 0.93, 0.9616, 0.9606], ["O", 0.5727, 0.6809, 0.7501], ["P", 0.2215, 0.9534, 0.92], ["O", 0.2681, 0.2773, 0.7552], ["Hf", 0.3481, 0.9661, 0.6274], ["Hf", 0.4956, 0.3357, 0.5798], ["O", 0.8144, 0.9239, 0.7495], ["Hf", 0.469, 0.8403, 0.918], ["O", 0.1549, 0.1223, 0.8088], ["O", 0.0569, 0.5689, 0.6912], ["P", 0.8619, 0.3773, 0.7766], ["O", 0.4419, 0.7429, 0.5083], ["O", 0.3016, 0.8651, 0.9077], ["O", 0.4682, 0.526, 0.6894], ["O", 0.7572, 0.6194, 0.945], ["O", 0.8128, 0.0845, 0.7049], ["O", 0.9445, 0.689, 0.5267], ["O", 0.991, 0.9688, 0.6175], ["O", 0.2604, 0.647, 0.6359], ["O", 0.1235, 0.1251, 0.459], ["O", 0.4438, 0.9935, 0.5016], ["P", 0.6251, 0.2521, 0.6596], ["P", 0.1722, 0.7947, 0.794], ["O", 0.4477, 0.7064, 0.8804], ["O", 0.6097, 0.0123, 0.8128], ["O", 0.2446, 0.3905, 0.6935], ["O", 0.5831, 0.1553, 0.4713], ["Hf", 0.6514, 0.5594, 0.5367], ["Hf", 0.4941, 0.0519, 0.7142], ["P", 0.2922, 0.3814, 0.5115], ["P", 0.0409, 0.4015, 0.9171], ["P", 0.9596, 0.4328, 0.6202], ["Hf", 0.3195, 0.1608, 0.799], ["O", 0.9716, 0.7665, 0.9444], ["O", 0.5664, 0.2333, 0.6208], ["O", 0.131, 0.6299, 0.9667], ["O", 0.7789, 0.498, 0.865], ["P", 0.3631, 0.3385, 0.8522], ["O", 0.1526, 0.4506, 0.9333], ["O", 0.7577, 0.3057, 0.9039], ["O", 0.6022, 0.1308, 0.8959], ["P", 0.6909, 0.7159, 0.9598], ["P", 0.829, 0.7237, 0.5366], ["O", 0.2183, 0.8349, 0.6094]]}, "definitions": "The barrier for holes is the channel's valence edge less the insulator's, and that for electrons is the insulator's conduction edge less the channel's. By our own rule, the glass's valence edge passes over one filled level for every 20 anions, which in oxides usually puts it 0.2 to 0.7 eV under the highest, and with nitrogen can put it further. Its conduction edge passes over up to as many empty levels that are spread over fewer than ten atoms.", "run_times": ["r²SCAN and HSE06 on the channel's crystal in our DFT code (8 atoms): 64 s on 16 vCPUs (AMD EPYC).", "melt, quench and vibrations of the glass with PET-MAD, 6 runs (104 atoms): 1,494 to 1,848 s each on 4 vCPUs (AMD EPYC).", "r²SCAN relaxation of the glass in our DFT code, 6 runs (104 atoms): 165 to 645 s each on 16 vCPUs (AMD EPYC, Intel Xeon).", "levels of the glass in our DFT code, once with HSE06 and twice with dielectric-dependent PBE0, 6 runs (104 atoms): 415 to 674 s each on 16 vCPUs (AMD EPYC, Intel Xeon).", "melt and quench of the insulator on the channel with PET-MAD, 10 runs (256 atoms): 584 to 1,584 s each on 16 vCPUs (AMD EPYC, Intel Xeon).", "r²SCAN relaxation of the stack in our DFT code, 10 runs (256 atoms): 396 to 1,062 s each on 16 vCPUs (AMD EPYC, Intel Xeon)."]}